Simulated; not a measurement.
{"film": "amorphous In–Ga–Zn oxide (In:Ga:Zn = 5:1:3)", "defect": "an oxygen vacancy", "method": "Plane-wave PAW DFT in VASP 6.6.1, with the potentials In_d, Ga_d_GW, Zn, O and H, at 450 eV, in a periodic amorphous cell of about 72 metal atoms, made self-consistent at the one k-point (¼, ¼, ¼). Each run begins with a rough one in PBEsol, which in a charged cell gives a BRMIX warning, as it starts from neutral atoms. Every run is a single point at a structure that r²SCAN relaxed in our DFT code, in a cell that a learned potential had quenched. A defect's structure is a minimum from a search about one site. It needn't be the lowest there, nor its charge the stable one. The cell has one defect for about 100 O, and a uniform background cancels any charge. Its O are matched to the perfect film's by the least movement, which also names any vacant site, and a distance from the defect is from the nearest of that site and its H. r²SCAN and LAK are meta-GGAs, and HSE06 is a screened hybrid. A quadrupole coupling, as NMR sees it, is C_Q = eQV_zz/h, where V_zz is the largest principal value in size of the electric field gradient at the nucleus, with the atoms at rest and no spin. η is that tensor's asymmetry, from 0 to 1, and near 1 the sign of C_Q means little. Q is 2.85783 for ²H, −25.58 for ¹⁷O, 772 for ¹¹⁵In, 107 for ⁷¹Ga and 122 for ⁶⁷Zn, in mb (Pyykkö, Mol. Phys. 116, 1328, 2018), the last good to 8%. The cores are frozen, so their polarisation is left out. The atoms described are any H, any hydroxyl's O, the nearest metal to any H on metal and, where electrons are trapped, the nearby metal or pair of metals whose spheres gain most s electrons in r²SCAN. Beside an H, those must also match the metals that hold the electrons in our DFT code. If that leaves no O or no metal, the most changed one is added, which is that within 4 Å whose 1s level the defect moves most, up or down. In, Ga and Zn count as bonded to O within 2.65, 2.35 and 2.5 Å, and to H within 2.45, 2.2 and 2.25, and H to O within 1.3.", "film's_making": "The film is modelled by 6 cubic, periodic and stoichiometric cells of 168 atoms, with no surface and no hydrogen of their own. A learned potential cooled each from a melt, at 10 K/ps from 1,900 to 700 K, at no pressure. 2 more of this film's cells were dropped for beginning to crystallise. r²SCAN relaxed the cells to zero pressure, though a cube keeps a shear stress of about 1 GPa, and aged them: it put a vacancy (neutral, and +2) or a proton at each O, or a hydride beside each metal atom, relaxed, undid that and relaxed again, and kept any form that was over 0.04 eV lower with no O–O or metal–metal bond. A wider search can still find lower ones. A sputtered or ALD film isn't made so, and its structure may differ.", "known_errors": "Against PySCF's r²SCAN with all electrons in 11 small molecules, the gradients at In, Ga and Zn were on average 10 to 12% too small with the usual potentials, and 2 to 4% with semicore ones, which free the next s and p shells. With either they were about 4% too small at O, and 3% too large at H. In four cells of amorphous InGaZnO₄, semicore potentials raised In's by 10%, Ga's by 9% and Zn's by 4%. No value here is corrected for that. In five defects' cells with the usual potentials, a cutoff of 600 eV or four k-points moved an element's in r²SCAN by under 1% on average. No larger cell was tried, and no second code has repeated a film.", "lab_check": "Against seven measured couplings of Zn, Ga and O in crystalline oxides and hydroxides, r²SCAN's median miss was 20%, which misses our bar of 15%, LAK's 20% and HSE06's 18%. r²SCAN's were 20 to 26% too small at three Ga, 43% at the one Zn, and up to 17% too large at three O. With semicore potentials, which we tried afterwards, its median miss was 18%. We found none at In or H, or in a film.", "series": "Quadrupole couplings: oxygen vacancies in amorphous In–Ga–Zn oxide (In:Ga:Zn = 5:1:3)", "cell": {"name": "cell 5, site 89", "atoms_with_no_defect": "In40 Ga8 Zn24 O96", "side_Å": 12.97, "film's_density_g/cm³": 6.31}, "charge": "+2", "metals_about_the_vacant_site_in_the_perfect_film": "In2Zn2", "atoms_within_4_Å_of_the_defect_or_described_below,_by_their_numbers_in_this_cell,_xyz_in_Å": "the vacant site: 0.00 0.00 0.00; Zn 66: 0.30 1.35 -1.09; O 92: -0.33 -1.72 0.42; O 129: 1.83 0.25 -0.73; O 148: -1.52 1.08 -0.77; Zn 58: -1.39 -1.01 -1.06; In 23: 1.76 -1.54 0.27; In 5: -0.51 -0.51 2.24; O 163: 1.57 -0.95 2.41; O 162: -1.73 1.27 2.20; Ga 44: -2.64 1.60 0.61; O 108: 2.24 1.64 1.66; O 80: -0.68 -2.10 -2.58; O 147: 1.57 2.84 -1.04; O 116: 0.07 1.52 -3.06; Ga 40: 2.91 1.85 -0.05; O 154: -2.43 -1.47 2.00; O 150: 2.42 -2.25 -1.71; Zn 65: 2.91 -0.39 -2.38; O 103: -3.23 -1.67 -1.16; Zn 52: -1.98 1.95 -2.73; In 18: -0.39 -0.36 -3.90", "about_this_form": ["A wider search in r²SCAN has since found a lower form at this site and charge.", "The film doesn't go back once this defect is undone, so its changes include a lasting rearrangement."], "nuclei": [{"nucleus": "¹⁷O of atom 92", "is": "the most changed O within 4 Å", "neighbours_(and_how_many_O_each_metal_has)": "Zn at 1.95 Å (4 O), In at 2.10 Å (5 O), In at 2.20 Å (5 O), In at 2.37 Å (6 O)", "from_the_defect_Å": 1.8, "in_the_perfect_film": "Zn at 2.00 Å (4 O), In at 2.18 Å (6 O), In at 2.22 Å (6 O), In at 2.25 Å (5 O)", "moved_from_there_Å": 1.13, "in_the_perfect_film_in_r²SCAN": {"C_Q_MHz": 4.81, "η": 0.5}, "C_Q_MHz": {"r²SCAN": -1.44, "LAK": 1.32, "HSE06": -1.56}, "η": {"r²SCAN": 0.83, "LAK": 0.96, "HSE06": 0.7}}, {"nucleus": "⁶⁷Zn of atom 65", "is": "the most changed metal within 4 Å", "neighbours": "O at 2.01, 2.03, 2.05, 2.08, 2.39 and 2.40 Å; nearest metal In at 3.11 Å", "from_the_defect_Å": 3.78, "in_the_perfect_film": "O at 1.91, 1.91, 2.04 and 2.15 Å; nearest metal In at 3.14 Å", "moved_from_there_Å": 0.34, "in_the_perfect_film_in_r²SCAN": {"C_Q_MHz": -33.2, "η": 0.55}, "C_Q_MHz": {"r²SCAN": 22.0, "LAK": 22.6, "HSE06": 22.4}, "η": {"r²SCAN": 0.71, "LAK": 0.7, "HSE06": 0.73}}], "other_atoms_within_4_Å": {"columns": "the atom (and its neighbours), its distance from the defect in Å, C_Q in MHz in the perfect film in r²SCAN, the same here in r²SCAN, LAK and HSE06, and η here in r²SCAN", "rows": ["Zn 66 (4 O) 1.76 13.2 -22.8 -22.9 -24.0 0.83", "O 129 (InGaZn2) 1.98 -2.71 -2.00 -1.84 -2.15 0.48", "O 148 (GaZn3) 2.02 2.88 -2.70 -2.53 -2.86 0.59", "Zn 58 (4 O) 2.02 17.4 15.0 15.3 15.0 0.91", "In 23 (5 O, was 6 O) 2.35 114 224 220 238 0.82", "In 5 (5 O) 2.36 256 263 258 274 0.20", "O 163 (In4) 3.03 2.44 2.67 2.57 2.76 0.98", "O 162 (In2GaZn, was InGaZn) 3.07 3.52 3.28 3.00 3.47 0.79", "Ga 44 (4 O) 3.15 -9.2 21.4 21.4 22.1 0.16", "O 108 (In2Ga) 3.23 2.77 4.48 4.22 4.69 0.26", "O 80 (In3Zn) 3.40 -1.93 3.04 2.84 3.24 0.33", "O 147 (InGaZn2) 3.41 -2.07 1.66 1.66 1.74 0.65", "O 116 (In2Zn2) 3.41 2.88 -2.16 -2.03 -2.35 0.78", "Ga 40 (5 O, was 4 O) 3.44 -9.8 12.9 12.8 13.1 0.21", "O 154 (In4) 3.47 2.79 -3.71 -3.56 -3.92 0.88", "O 150 (In2Zn2) 3.72 -1.22 -2.02 -1.84 -2.17 0.49", "O 103 (In2Zn2) 3.81 2.82 2.29 2.23 -2.46 0.95", "Zn 52 (5 O) 3.90 -17.6 18.1 18.6 18.3 0.46", "In 18 (5 O) 3.93 242 185 184 194 0.39"]}, "run_times": ["r²SCAN ground state, with core levels and field gradients, in VASP, 2 runs (167 to 168 atoms): 644 to 848 s each on 16 vCPUs (AMD EPYC, Intel Xeon).", "LAK ground state, with core levels and field gradients, in VASP (167 atoms): 1,031 s on 16 vCPUs (AMD EPYC).", "HSE06 ground state, with core levels and field gradients, in VASP (167 atoms): 3,669 s on 16 vCPUs (AMD EPYC)."]}